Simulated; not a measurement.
{"formula": "Rb2PtH4", "space_group": "P4_2/mnm", "property": "dielectric response", "method": {"name": "r²SCAN perturbation theory, at 0 K", "program": "dft", "known_error": "In our tests against measurements, in r²SCAN, electronic permittivities under 5, in transition metals' compounds, were typically 10% off (4 crystals), and static ones under 20 were 4% off (85, mostly measured at room temperature)."}, "notes": ["The indices and the reflectance, at normal incidence, hold well below the gap and above the vibrations, and the polarisability is by Clausius and Mossotti's relation. A single permittivity is a mean over directions, and the single index and the reflectance follow from the mean electronic permittivity. The principal indices are listed lowest first, and the birefringence is their spread.", "Tensors have x along a and y in the plane of a and b, and a Born tensor is that of the atom at its site's listed position, with a row for each direction of the field. An element's sites are numbered in the structure's order.", "The listed frequencies are harmonic, at Γ and transverse, with each degenerate set given once. Stability away from Γ wasn't calculated.", "The values leave out spin–orbit coupling.", "The remaining notes are on the crystal's structure and ground state.", "The gap in r²SCAN is typically 20 to 30% too narrow, by our tests.", "With spin–orbit coupling a gap in r²SCAN is usually too narrow, so it needn't be nearer the real one than the gap without."], "values": {"static_permittivity": 5.37, "electronic_permittivity": 2.73, "ionic_permittivity": 2.64, "refractive_index": 1.65, "principal_refractive_indices": [1.643, 1.643, 1.667], "birefringence": 0.024, "reflectance_below_the_gap": 0.06, "electronic_polarisability_Å3_per_formula_unit": 12.6, "static_permittivity_tensor": [[5.19, 0, 0], [0, 5.19, 0], [0, 0, 5.72]], "electronic_permittivity_tensor": [[2.7, 0, 0], [0, 2.7, 0], [0, 0, 2.78]], "born_charges_e": [{"site": "Rb", "mean": 1.09, "tensor": [[1.11, 0.01, 0], [-0.01, 1.11, 0], [0, 0, 1.06]]}, {"site": "Pt", "mean": -0.8, "tensor": [[-1.06, 0.8, 0], [0.8, -1.06, 0], [0, 0, -0.28]]}, {"site": "H1", "mean": -0.35, "tensor": [[-0.04, 0.08, 0], [0.08, -0.04, 0], [0, 0, -0.96]]}, {"site": "H2", "mean": -0.34, "tensor": [[-0.53, -0.42, 0], [-0.42, -0.53, 0], [0, 0, 0.04]]}], "infrared_active_frequencies_cm-1": [47, 78, 87, 93, 840, 860, 872, 872, 1661, 1668], "permittivity_that_each_adds": [0.11, 0.91, 1.12, 0.35, 0.0, 0.0, 0.01, 0.0, 0.07, 0.07], "other_optical_frequencies_cm-1": [49, 54, 59, 69, 76, 93, 406, 410, 418, 433, 825, 859, 1688, 2064, 2066, 2072, 2074], "highest_polar_longitudinal_frequency_cm-1": 1732}, "structure": {"cell": {"a": 5.866, "c": 8.422}, "sites": [["Rb", "4d", 0, 0.5, 0.25], ["Pt", "2a", 0, 0, 0], ["H", "4e", 0, 0, 0.1957], ["H", "4f", 0.1988, 0.1988, 0]], "relaxed_in": "r²SCAN", "starting_structure": "a calculated one from the Materials Project"}, "ground_state": {"method": "r²SCAN", "program": "dft", "energy_above_hull_meV_per_atom": 0, "magnetic_order": "none"}, "notes_on_the_results": {"notes": ["Of the 2.64 that the ions add to the mean permittivity, 1.12 comes from the vibration at 87 cm⁻¹ (kinetic energy 66% Rb and 33% Pt), 0.91 from that at 78 cm⁻¹ (54% Rb and 46% Pt) and 0.35 from that at 93 cm⁻¹ (64% Rb and 36% Pt). The lowest vibration that adds 0.1 or more is at 47 cm⁻¹ (75% Pt and 23% Rb), and adds 0.11. The polar vibrations' mean frequency, weighted by what each adds and taken over inverse squares, is 83 cm⁻¹.", "The lowest optical vibration's kinetic energy is 75% Pt and 23% Rb, and the highest one's 100% H.", "The structure's symmetry forbids piezoelectricity."]}, "run_times": {"this_property": ["r²SCAN DFPT Γ-point phonons, permittivity and Born charges with their ground state (14 atoms, 36 k-points, further k-points of its own for the field's response): 19 s on 16 vCPUs (AMD EPYC)."]}}